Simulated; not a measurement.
{"reaction": "[Pd(H₂O)₄]²⁺ + NH₂OH ⇌ [Pd(NH₂OH)(H₂O)₃]²⁺ + H₂O", "what": "Binding of NH₂OH, to give Pd(II) with 1 × hydroxylamine, at a net charge of +2", "ligand": {"name": "hydroxylamine", "as_a_neutral_molecule": "NH₂OH", "SMILES_without_its_movable_protons,_and_with_its_donors_numbered": "[NH2:1][O-:2]"}, "about": "An equilibrium in water at 25 °C and infinite dilution, of the sort that decides what wet etches, cleans and polishes dissolve and keep in solution. A complex here has one central atom, and is given in its lowest form found, with whatever number of bound waters that has. Ions and ligands are crossed to fill series, so many of these species would really precipitate, polymerise or react further, or form too slowly to be seen, and none of that is considered.", "series": ["Binding of NH₂OH, to give M(II) with 1 × hydroxylamine, at a net charge of +2", "Binding of L, with a charge of 0, to give Pd(II) with 1 × L, at a net charge of +2", "Binding of NH₂OH, to give Pd(II) with n × hydroxylamine, at a net charge of +2"], "method": {"solvent": "There are two models of the water, both inside a continuum. The fuller one gives each solute 12 explicit outer waters, beyond any that are bound to its centre. The other has no outer waters. The continuum has no hydrogen bonds, and hydrates small or highly charged ions too weakly, so without outer waters a reaction that neutralises charge is often too favourable by many powers of ten.", "structures": "The learned potential OrbMol-v2, with a cheap continuum and corrections from DFT, searched the number of bound waters, the donors, the protons' places, the shape and the conformation. The lowest forms were then relaxed in B3LYP-D4 by PySCF, in C-PCM water with SMD's radii, with def2-SVP on H to F, def2-TZVP on heavier atoms (less the main groups' f functions), and diffuse functions on N, chalcogens and halogens. They were ranked by their free energy in ωB97M-V, the main method, less 8 kJ/mol for each bound water, which is our estimate of its gain from outer waters. The lowest was given outer waters, as were any close second and any likely form with one or two more bound waters, which may last only among outer ones. The lowest of those was then taken, by that method and the potential's vibrations, or by DFT's own where those were in doubt. It's used in every method. The model with no outer waters uses the form from which that cluster was begun, which needn't be its own lowest. Except under its clusters, a species is described below as it is with no outer waters.", "outer_waters": "The learned potential searched about 250 arrangements of the outer waters on that form, and B3LYP-D4 relaxed the whole of the likeliest cluster in which the solute keeps its protons and ligands. Its vibrations are from one-sided differences of DFT's forces, less the potential's estimate of their anharmonic error. A solute X has the chemical potential of X(H₂O)₁₂, less that of (H₂O)₁₂ at a twelfth of the liquid's concentration. One minimum so stands for the liquid's many arrangements. Bound waters may come off as it relaxes, which leaves more than 12 outer ones, and those further ones are subtracted at water's own chemical potential. The solute's conformation isn't searched again among the waters, so it may keep an inner hydrogen bond that they would really open. A free ligand, or an ion with only water's ligands, usually has the mean of two or three independent searches. Any CCSD(T) value with outer waters is ωB97M-V's, plus what CCSD(T) changes in the reaction without them, in which each proton is for this counted as H₃O⁺ less H₂O. There is none if a species has another form among the waters.", "free_energies": "All methods share the terms for nuclear motion: a rigid rotor with B3LYP-D4's unscaled harmonic vibrations, from differences of its forces, with Grimme's free-rotor entropy for modes under about 100 cm⁻¹. Small imaginary wavenumbers, which waters' nearly free turns often give, count as real. The terms include the spin's multiplicity and the symmetry number, which for a complex and its clusters is that of its donors on the nearest ideal polyhedron, halved if it's chiral and its ligand isn't. A linear complex has the whole molecule's, if that is larger. Other forms, conformers and orbital degeneracy aren't counted. Solutes are at 1 mol/L, and water is the pure liquid.", "energies": "Final energies are single points by PySCF, in the def2-TZVPD basis with density fitting, in SMD's continuum of water at 25 °C, with SMD18's radii for Br and I and at least 2 Å for each metal. Elements past Kr have def2's scalar-relativistic core potentials, and there is no other relativity, no spin–orbit coupling and no counterpoise correction. The second continuum is C-PCM, with 1.2 times the van der Waals radii (1.32 Å for H, and at least 2.4 Å for metals) and no surface tensions. The values in a vacuum are on the same structures. There most ions with two or more negative charges don't bind their last electrons, which only the basis holds in. CCSD(T) is a composite estimate of its basis limit in a vacuum, with ωB97M-V's solvation energy added: Hartree–Fock in quadruple zeta, MP2's correlation extrapolated from triple and quadruple zeta (both by PySCF), and Psi4's DLPNO-CCSD(T) less its local MP2 in triple zeta, with its normal cut-offs, but for a tight one on pairs and looser ones on triples. The bases are jun-cc-pV(n+d)Z for H, B to F and Al to Cl, cc-pwCVnZ for the d block, and aug-cc-pwCVnZ less its highest diffuse shell for the heavier p block, with core potentials from Cu on. The d block's outer cores and the heavier p block's d shells are correlated, and other cores are frozen. On 14 small reactions of ours, the local approximation was 0.014 eV (0.6% of their mean size) from canonical CCSD(T) on average, and at most 0.04 eV (3%), and bound every complex a little too weakly.", "water": "With outer waters, a water molecule's chemical potential is the step from (H₂O)₁₂ to (H₂O)₁₃, by the means of about 16 searches of each. Without them, it's that of one molecule in the continuum, at 55.34 mol/L.", "properties": "Charges, spins and Wiberg's bond orders are of ωB97M-V's orbitals in SMD, in intrinsic atomic orbitals that are built on the free atoms' Hartree–Fock orbitals. The frontier levels are that calculation's too, where the lowest empty one is often a diffuse state, and the dipole is about the centre of mass.", "tests": "Of 464 species that were searched again with twice the starts, 13 came out over 14 kJ/mol lower with outer waters, which is 2.5 powers of ten in a constant, and 13 as much higher. The largest fall was 25 kJ/mol. Of 925 searches of outer waters on ions that had several, 1 ended over 25 kJ/mol above their middle one, or the lower of two. Such a stray is left out, but wouldn't be noticed in a complex with a ligand, which nearly always has only one. In 189 reactions with no outer waters, ωB97M-V/def2-QZVPPD was 2.9 kJ/mol from the main method on average (4.2% of their free energies' mean size). In 189 reactions with no outer waters, ωB97M-V by Psi4 was 0.9 kJ/mol from the main method on average (1.3% of their free energies' mean size).", "runs": "The runs below include those on rival forms, whose warnings needn't apply to the forms that are used."}, "doubts": ["Some of these results are doubtful; see the notes after them."], "results": [{"model": "with 12 outer waters", "equation": "[Pd(H₂O)₄]²⁺ + NH₂OH ⇌ [Pd(NH₂OH)(H₂O)₃]²⁺ + H₂O", "known_error": "Against 553 binding constants that were measured, or follow from measured constants, ωB97M-V's values with 12 outer waters were 2.5 powers of ten off on average (50% of their mean size), with a mean error of +1.8. The other methods' average misses were: PBE0-D3(BJ) 3.3, r²SCAN-D4 2.9, CCSD(T) 2.5 (on 131). Between like-charged cases that differ only in the ion or the ligand, the 2741 changes were off by 67% of their measured mean size, and 92% of the 1754 of a power of ten or more had the right sign. Within one oxidation state, the 2708 changes were off by 67% of their measured mean size, and 92% of the 1736 of a power of ten or more had the right sign. The check of ωB97M-V, whose marks were 2 powers of ten, 50% and 85%, was missed. For the 270 with a ligand that we class, like this one, as binding by one donor, the mean error was +0.3, with a standard deviation of 1.9. For the 78 with this case's charges, the mean error was +2.4, with a standard deviation of 1.8. For the 11 with this ion, the mean error was +0.3, with a standard deviation of 1.9. Too few have this ligand to give an error for those.", "scatter": "Independent searches of one solute's outer waters scatter by about 6 kJ/mol, which here is a standard deviation of about 1.3 in the value.", "log₁₀ K of binding": {"ωB97M-V": 9.9, "PBE0-D3(BJ)": 11.3, "r²SCAN-D4": 11.8, "CCSD(T)": 10.5}, "agreement": "The 4 methods agree in sign, and span 1.9, or 19% of ωB97M-V's value. They share the structures and the model of the water, whose errors aren't in that spread."}, {"model": "with no outer waters", "equation": "[Pd(H₂O)₄]²⁺ + NH₂OH ⇌ [Pd(NH₂OH)(H₂O)₃]²⁺ + H₂O", "known_error": "Against 553 binding constants that were measured, or follow from measured constants, ωB97M-V's values with no outer waters were 9.3 powers of ten off on average (185% of their mean size), with a mean error of +9.3. The other methods' average misses were: PBE0-D3(BJ) 10.0, r²SCAN-D4 10.1, LC-ωPBE-D3(BJ) 10.4, CCSD(T) 9.1 (on 188). Between like-charged cases that differ only in the ion or the ligand, the 2741 changes were off by 121% of their measured mean size, and 93% of the 1754 of a power of ten or more had the right sign. Within one oxidation state, the 2708 changes were off by 120% of their measured mean size, and 93% of the 1736 of a power of ten or more had the right sign. The check of ωB97M-V, whose marks were 2 powers of ten, 50% and 85%, was missed. For the 270 with a ligand that we class, like this one, as binding by one donor, the mean error was +6.9, with a standard deviation of 5.1. For the 78 with this case's charges, the mean error was +4.3, with a standard deviation of 3.5. For the 11 with this ion, the mean error was +6.0, with a standard deviation of 3.2. Too few have this ligand to give an error for those.", "log₁₀ K of binding": {"ωB97M-V": 11.5, "PBE0-D3(BJ)": 13.5, "r²SCAN-D4": 14.2, "LC-ωPBE-D3(BJ)": 12.4, "CCSD(T)": 12.2}, "agreement": "The 5 methods agree in sign, and span 2.7, or 23% of ωB97M-V's value. They share the structures and the model of the water, whose errors aren't in that spread.", "in_another_continuum": {"ωB97M-V in C-PCM": 12.5}}], "free_energy's_parts_kJ_per_mol": {"ωB97M-V energy in a vacuum": -99.5, "ωB97M-V SMD solvation": 21.4, "B3LYP-D4 nuclear motion, with spin and symmetry": 12.3, "total with no outer waters": -65.9, "ωB97M-V change to the model with outer waters": 9.5, "total with 12 outer waters": -56.4}, "species": [{"species": "[Pd(H₂O)₄]²⁺", "spin": "singlet", "spins_tried": ["singlet"], "coordination_number": 4, "shape": "square planar", "bonds_to_the_centre": [{"donor": "H₂O", "B3LYP-D4_lengths_Å": [2.037, 2.037, 2.039, 2.039], "ωB97M-V_bond_orders": [0.34, 0.34, 0.33, 0.33]}], "ωB97M-V_charges_e": {"Pd": 1.11, "H₂O, on average": 0.22}, "most_positive_proton": {"on": "O", "ωB97M-V_charge_e": 0.457, "B3LYP-D4_bond_length_Å": 0.976}, "ωB97M-V_levels_eV": {"highest filled": -11.048, "lowest empty": -1.159}, "ωB97M-V_dipole_D": 3.67, "ωB97M-V_SMD_solvation_energy_kJ_per_mol": -980.7, "CCSD_T1_diagnostic": 0.0158, "B3LYP-D4_zero_point_energy_kJ_per_mol": 270.7, "B3LYP-D4_symmetric_stretch_of_the_bonds_to_the_centre_cm⁻¹": 446, "symmetry_number": 8, "searched": {"relaxations by the learned potential": 264, "constitutions ranked by DFT": 4, "forms that DFT began to relax": 5}, "its_clusters_with_outer_waters": [{"hydrogen_bonds_given_to_the_outer_waters": 8, "hydrogen_bonds_taken_from_them": 2, "ωB97M-V_charge_on_them_e": 0.71, "B3LYP-D4_bonds_to_the_centre_Å": {"H₂O": [2.032, 2.036, 2.036, 2.044]}, "ωB97M-V_chemical_potential_less_that_with_no_outer_waters_kJ_per_mol": -66.3}, {"hydrogen_bonds_given_to_the_outer_waters": 8, "hydrogen_bonds_taken_from_them": 2, "ωB97M-V_charge_on_them_e": 0.65, "B3LYP-D4_bonds_to_the_centre_Å": {"H₂O": [2.03, 2.038, 2.04, 2.048]}, "ωB97M-V_chemical_potential_less_that_with_no_outer_waters_kJ_per_mol": -47.0}, {"hydrogen_bonds_given_to_the_outer_waters": 8, "hydrogen_bonds_taken_from_them": 2, "ωB97M-V_charge_on_them_e": 0.74, "B3LYP-D4_bonds_to_the_centre_Å": {"H₂O": [2.034, 2.034, 2.035, 2.043]}, "ωB97M-V_chemical_potential_less_that_with_no_outer_waters_kJ_per_mol": -60.4}]}, {"species": "NH₂OH", "spin": "singlet", "the_ligands'_movable_protons_are_on": {"O on N": 1}, "most_positive_proton": {"on": "O", "ωB97M-V_charge_e": 0.421, "B3LYP-D4_bond_length_Å": 0.969}, "ωB97M-V_most_negative_donor's_charge_e": -0.55, "ωB97M-V_levels_eV": {"highest filled": -10.035, "lowest empty": 1.509}, "ωB97M-V_dipole_D": 0.78, "ωB97M-V_SMD_solvation_energy_kJ_per_mol": -21.9, "CCSD_T1_diagnostic": 0.0104, "B3LYP-D4_zero_point_energy_kJ_per_mol": 104.1, "symmetry_number": 1, "searched": {"relaxations by the learned potential": 132, "constitutions ranked by DFT": 2, "forms that DFT began to relax": 3}, "its_clusters_with_outer_waters": [{"hydrogen_bonds_given_to_the_outer_waters": 2, "hydrogen_bonds_taken_from_them": 2, "ωB97M-V_charge_on_them_e": -0.06, "ωB97M-V_chemical_potential_less_that_with_no_outer_waters_kJ_per_mol": 6.5}, {"hydrogen_bonds_given_to_the_outer_waters": 2, "hydrogen_bonds_taken_from_them": 2, "ωB97M-V_charge_on_them_e": -0.05, "ωB97M-V_chemical_potential_less_that_with_no_outer_waters_kJ_per_mol": 9.8}, {"hydrogen_bonds_given_to_the_outer_waters": 1, "hydrogen_bonds_taken_from_them": 2, "ωB97M-V_charge_on_them_e": -0.06, "ωB97M-V_chemical_potential_less_that_with_no_outer_waters_kJ_per_mol": 15.2}]}, {"species": "[Pd(NH₂OH)(H₂O)₃]²⁺", "spin": "singlet", "spins_tried": ["singlet"], "coordination_number": 4, "shape": "square planar", "opposite_each_other": ["H₂O and H₂O", "H₂O and amine N of NH₂OH"], "bonds_to_the_centre": [{"donor": "amine N of NH₂OH", "B3LYP-D4_lengths_Å": [2.006], "ωB97M-V_bond_orders": [0.5]}, {"donor": "H₂O", "B3LYP-D4_lengths_Å": [2.056, 2.059, 2.084], "ωB97M-V_bond_orders": [0.31, 0.3, 0.26]}], "ωB97M-V_charges_e": {"Pd": 1.01, "NH₂OH": 0.4, "H₂O, on average": 0.2}, "the_ligands'_movable_protons_are_on": {"O on N": 1}, "most_positive_proton": {"on": "O", "ωB97M-V_charge_e": 0.455, "B3LYP-D4_bond_length_Å": 0.975}, "ωB97M-V_levels_eV": {"highest filled": -10.706, "lowest empty": -0.789}, "ωB97M-V_dipole_D": 3.42, "ωB97M-V_SMD_solvation_energy_kJ_per_mol": -950.4, "CCSD_T1_diagnostic": 0.0172, "B3LYP-D4_zero_point_energy_kJ_per_mol": 317.5, "symmetry_number": 2, "searched": {"relaxations by the learned potential": 528, "constitutions ranked by DFT": 34, "forms that DFT began to relax": 6}, "B3LYP-D4_harmonic_wavenumbers_cm⁻¹": "13 78 114 140 158 166 182 193 217 295 376 400 412 458 546 571 642 657 734 762 796 818 1040 1241 1302 1479 1578 1582 1586 1593 3398 3479 3663 3697 3701 3712 3752 3767 3782", "B3LYP-D4_atoms_Å": "Pd 0.000 0.000 0.000; N 1.639 0.605 0.984; O 2.333 1.673 0.403; H 1.363 0.943 1.917; H 2.283 -0.190 1.121; O 0.302 -1.861 0.826; O -0.242 1.860 -0.844; O -1.746 -0.614 -0.958; H -1.802 -1.578 -1.089; H -0.413 -2.112 1.441; H -1.044 2.318 -0.530; H 2.756 1.322 -0.404; H -1.865 -0.218 -1.840; H 0.335 -2.569 0.156; H 0.509 2.449 -0.634", "its_clusters_with_outer_waters": [{"hydrogen_bonds_given_to_the_outer_waters": 8, "hydrogen_bonds_taken_from_them": 3, "ωB97M-V_charge_on_them_e": 0.63, "B3LYP-D4_bonds_to_the_centre_Å": {"amine N of NH₂OH": [2.012], "H₂O": [2.052, 2.052, 2.093]}, "ωB97M-V_chemical_potential_less_that_with_no_outer_waters_kJ_per_mol": -47.0}], "the_first_cluster's_B3LYP-D4_atoms_Å": "Pd 0.000 0.000 0.000; N 1.960 0.253 0.375; O 2.787 0.494 -0.733; H 2.098 1.061 1.024; H 2.303 -0.592 0.851; O 0.180 -1.835 0.900; O -0.134 1.772 -1.026; O -2.027 -0.363 -0.374; H -2.030 -1.025 -1.124; H -0.707 -2.094 1.286; H -1.095 2.025 -1.152; H 2.547 -0.188 -1.443; H -2.457 0.462 -0.738; H 0.367 -2.474 0.153; H 0.346 2.567 -0.642; O 2.236 2.500 2.090; H 1.808 3.122 1.458; H 1.629 2.444 2.843; O -1.613 -2.035 -2.383; H -2.258 -2.598 -2.838; H -0.886 -2.625 -2.069; O -2.721 1.953 -1.459; H -2.796 1.886 -2.444; H -3.369 2.631 -1.145; O 4.128 -1.849 -4.272; H 4.682 -1.084 -4.497; H 3.837 -2.197 -5.130; O 3.400 3.123 -1.464; H 3.210 2.177 -1.279; H 3.332 3.212 -2.427; O 1.212 3.829 -0.086; H 2.030 3.751 -0.649; H 0.856 4.719 -0.227; O -2.534 1.616 -4.165; H -1.719 1.069 -4.102; H -3.194 1.036 -4.574; O -0.205 0.122 -3.502; H -0.088 0.747 -2.762; H -0.749 -0.610 -3.132; O -2.326 -2.253 1.691; H -2.547 -1.973 2.594; H -2.586 -1.505 1.116; O 0.652 -3.174 -1.342; H 1.003 -4.073 -1.427; H 1.284 -2.572 -1.817; O 2.089 -1.227 -2.574; H 1.371 -0.770 -3.069; H 2.805 -1.432 -3.226; O -4.513 3.823 -0.586; H -5.146 3.470 0.059; H -4.095 4.572 -0.132"}], "notes_on_the_results": {"doubts": ["[Pd(H₂O)₄]²⁺: In a cluster with outer waters: It has an imaginary wavenumber of 133i cm⁻¹, which was counted as real, so it may not be a minimum.", "[Pd(NH₂OH)(H₂O)₃]²⁺: In a cluster with outer waters: It has an imaginary wavenumber of 109i cm⁻¹, which was counted as real, so it may not be a minimum."]}, "run_times": ["a search by a learned potential (OrbMol-v2, with a cheap continuum), with single points by B3LYP-D4 in C-PCM water in PySCF, 4 runs (3 to 18 atoms): 18 to 167 s each on 8 vCPUs (AMD EPYC).", "relaxation of the likeliest forms by B3LYP-D4 in C-PCM water, in PySCF, 3 runs (3 to 13 atoms): 17 to 424 s each on 4 vCPUs (AMD EPYC).", "a search by a learned potential (OrbMol-v2, with a cheap continuum), with single points and forces by B3LYP-D4 in C-PCM water in PySCF, 3 runs (13 to 18 atoms): 104 to 243 s each on 8 vCPUs (AMD EPYC).", "vibrations by B3LYP-D4 in C-PCM water, in PySCF, 3 runs (3 to 13 atoms): 5 to 297 s each on 4 vCPUs (AMD EPYC).", "def2-TZVPD single points in PySCF, in four functionals in SMD water, and in ωB97M-V also in C-PCM and a vacuum, 10 runs (3 to 15 atoms): 11 to 346 s each on 4 vCPUs (AMD EPYC).", "a search of outer waters by a learned potential (OrbMol-v2, with a cheap continuum), 7 runs (41 to 51 atoms): 503 to 818 s each on 32 vCPUs (AMD EPYC, Intel Xeon).", "relaxation with outer waters by B3LYP-D4 in C-PCM water, in PySCF, 7 runs (41 to 51 atoms): 406 to 1,097 s each on 16 vCPUs (AMD EPYC, Intel Xeon).", "vibrations with outer waters by B3LYP-D4 in C-PCM water, in PySCF, 11 runs (41 to 51 atoms): 809 to 1,840 s each on 32 vCPUs (AMD EPYC, Intel Xeon).", "def2-TZVPD single points in PySCF, in three functionals in SMD water, 4 runs (49 to 51 atoms): 894 to 1,223 s each on 16 vCPUs (AMD EPYC, Intel Xeon).", "def2-TZVPD single points in PySCF, in three functionals in SMD water, 3 runs (41 atoms): 702 to 901 s each on 8 vCPUs (AMD EPYC, Intel Xeon).", "relaxation of the likeliest forms by B3LYP-D4 in C-PCM water, in PySCF (15 atoms): 308 s on 8 vCPUs (AMD EPYC).", "vibrations by B3LYP-D4 in C-PCM water, in PySCF (15 atoms): 137 s on 16 vCPUs (Intel Xeon)."]}